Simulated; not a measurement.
{"formula": "SrZnAsF", "space_group": "P4/nmm", "property": "point defect", "of": {"defect": "Co on Zn's site"}, "method": {"name": "r²SCAN supercell at one k-point, searched from several starting structures in PBEsol, relaxed in VASP, given its energies by single points in our DFT code, corrected for its size, and set against HSE06's band edges", "program": "VASP 6.6.1 for the supercells' structures, with our DFT code for their energies, our DFT code for the band edges and the permittivity, and pydefect 0.10.1 for the correction", "known_error": "Twenty-nine levels of Ti to Cu, nearly all in tetrahedral semiconductors, were 0.2 eV from measured ones on average, but both in gaps of over 3.5 eV were 0.8 too high; formation energies were 0.5 eV off for Schottky and Frenkel pairs, nearly all in halides, and a like calculation of neutral oxygen vacancies was 0.8 eV off. All those tests but the oxygen vacancies' had VASP's energies for the supercells, and not our DFT code's. The cells weren't relaxed again in our DFT code, which would usually change the energies only slightly. A capture's relaxation and emission peak are more sensitive to that."}, "notes": ["Charges from +3 to −3 were calculated, in a supercell of 64 atoms whose images lie 11.6 Å apart. There, at one mean-value k-point, away from Γ, VASP relaxed 33 defect structures with PBEsol, and then, with r²SCAN, the best at each charge that the defect held. A relaxation stops, often at its first step in the second functional, once it is predicted to gain under 4 meV more in the first or 8 meV in the second, and that gain is counted. One that runs out of steps may have up to 50 meV left. The size correction (after Kumagai and Oba) uses a static permittivity of 13.1 to 17.0 by axis.", "Where Co has a partly filled d or f shell, its levels are less sure, since r²SCAN misplaces such a shell."], "caution": "Some of these results are doubtful; see the notes after them.", "values": {"host_band_gap_eV": 1.5, "stable_charges": [0, -1], "transition_levels": [{"charges": "0/-1", "above_valence_band_eV": 0.89, "below_conduction_band_eV": 0.62}], "formation_energy_with_fermi_level_at_valence_band_top_eV": {"+2": 0.77, "+1": 0.51, "0": 0.37, "-1": 1.26, "-2": 3.31}, "formation_energy_with_fermi_level_in_mid_gap_eV": 0.37, "growth_for_these_energies": {"favours_the_defect": "most", "chemical_potentials_from_elements_at_0_K_eV": {"Co": 0.0, "Zn": -0.52}, "in_equilibrium_with": ["solid SrCoAsF from our own calculations"]}, "unpaired_electrons": {"0": 3, "-1": 2}, "capture_of_a_carrier": {"charge_before": -1, "captures": "hole", "zero_phonon_line_eV": 0.89, "relaxation_energy_eV": 0.29, "mean_phonon_energy_meV": 20, "huang_rhys_factor": 14.5, "classical_barrier_to_nonradiative_capture_eV": 0.31, "emission_peak_if_radiative_eV": 0.6, "emission_width_at_300_K_eV": 0.29}}, "structure": {"origin_choice": 2, "cell": {"a": 4.099, "c": 9.124}, "sites": [["Sr", "2c", 0.25, 0.25, 0.3468], ["Zn", "2a", 0.75, 0.25, 0], ["As", "2c", 0.25, 0.25, 0.8318], ["F", "2b", 0.75, 0.25, 0.5]], "relaxed_in": "r²SCAN", "starting_structure": "a calculated one from the Materials Project"}, "ground_state": {"method": "r²SCAN", "program": "our DFT code", "energy_above_hull_meV_per_atom": 0, "magnetic_order": "none"}, "notes_on_the_results": {"notes": ["Aligned by the mean electrostatic potential, HSE06's valence-band top lies 0.22 eV below r²SCAN's, and its conduction-band bottom 0.21 eV above r²SCAN's, whose gap is 1.07 eV with the supercell's settings. Unless it is said below, a deep level stays put while those edges move, so its depth changes by that edge's shift.", "The formation energies and levels are from single points in our DFT code with r²SCAN, at the same k-point, on the structures that VASP relaxed: the perfect cell's and the defect's at charges of +2, +1, 0, −1, −2 and −3. The elements' energies are our DFT code's too, as the chemical potentials are. The structures, the spins, the orbitals that decide which states count and the relaxation that follows a capture are VASP's. So are r²SCAN's own gap and band edges above. Any other structure's energy is VASP's, plus the two codes' difference at the nearest of those charges.", "No positive state was found to be stable in the gap (though the crossing (+1/0) lies only 0.14 eV inside the valence band).", "At a charge of 0, with three unpaired electrons and 85% of the atoms' spin on one Co, it has 4 As at 2.54 Å and 4 Zn at 2.85 Å, where Zn had 4 As at 2.56 Å and 4 Zn at 2.90 Å. At a charge of −1, with two unpaired electrons and 95% of the atoms' spin on one Co, it has 4 As at 2.49 to 2.62 Å and 4 Zn at 2.79 Å, where Zn had 4 As at 2.56 Å and 4 Zn at 2.90 Å.", "At a charge of −1 the defect can capture a hole from the valence-band top, which frees 0.89 eV. The atoms then move, by 2.0 amu^½ Å in mass-weighted distance, and give 0.29 eV to phonons, so the emission peaks at 0.60 eV. Of that relaxation, 0.14 eV is the correction for the cell's size, mostly for the ions' polarisation beyond it. The motion and its forces are only those within the cell. By the forces that set off that motion, the phonons' mean energy is 20 meV, and so the Huang–Rhys factor is 14. That makes the band 0.18 eV wide at half its height in the cold, and 0.29 eV at 300 K. The two states' parabolas cross 0.31 eV up, which is the classical barrier to capture without light. Any error in HSE06's gap passes into these energies. Stiff modes rule the phonons' mean energy, so the Huang–Rhys factor is a lower bound. This isn't the light of a transition within Co's own d or f shells, which wasn't calculated. In our tests in GaN, this method's emission peaks were 0.15 to 0.9 eV too low.", "With the Fermi level at the valence-band top, the formation energy is 5.65 eV at a charge of −3. By these runs that charge is never stable, and in a larger cell the defect may not keep it.", "F₂ is taken as no richer than at 1000 K and 1 bar, and all else is at 0 K. With the Fermi level less than 0.25 eV below the conduction-band bottom its energy is below zero, so it would form until it had pushed the Fermi level back.", "At a charge of +2 and +1, where it isn't stable, the last carriers may be the band's own, which only so small a cell holds near the defect. Only the nearest neighbours are listed, so longer bonds may be left out.", "The remaining notes are on the crystal's structure and ground state.", "At its size, the gap in r²SCAN is typically 20 to 40% too narrow, by our tests, and can be under half the real one."]}, "run_times": {"this_property": ["Our DFT code, r²SCAN single point, 8 runs: from 6 s (8 atoms, 64 k-points) to 2.2 min (64 atoms, 1 k-point, spin-polarised, charged cell) on 4 vCPUs, summing to 9.2 min.", "Our DFT code, HSE06 single point (8 atoms, 147 k-points): 24 s on 16 vCPUs (AMD EPYC).", "Our DFT code, r²SCAN single point with band energies (8 atoms, 128 k-points, bands at 4 k-points): 12 s on 4 vCPUs (Intel Xeon).", "Our DFT code, r²SCAN DFPT Γ-point phonons, permittivity and Born charges with their ground state (8 atoms, 144 k-points, 1,152-point k-mesh for the density and further k-points of its own for the field's response): 74 s on 16 vCPUs (AMD EPYC).", "pydefect, finite-size charge corrections, 37 runs: 2 to 4 s each on 4 vCPUs, summing to 91 s.", "Its runs, timed or not, include those on the perfect crystal, and any on an element, but not those behind its hull of competing phases."]}}